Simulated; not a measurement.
{"formula": "W3Cr3B4", "space_group": "Amm2", "property": "electric field gradients and quadrupole couplings", "method": {"name": "r²SCAN", "program": "dft", "known_error": "In our tests on 74 crystals, none a known magnet or with a U, 83 quadrupole couplings lay typically 10% from the measured ones, but small ones can be far off, and in four salts with nearly degenerate d orbitals Fe's Mössbauer splittings were mostly 1.6 to 3 times too large."}, "notes": ["The gradients are for atoms at rest. Vzz is the tensor's principal value of largest size. A coupling is the size of eQVzz/h, for the isotope's tabulated quadrupole moment Q (Stone, IAEA, INDC(NDS)-0833, 2021). A site's number counts its element's sites in the structure's order.", "Spin–orbit coupling is left out, which can move the gradients at and beside W. In our tests it moved some heavy elements' by next to nothing, and Bi's in Bi₂Se₃ by over half.", "We haven't compared a gradient at W1 and W2 with measurement, so the known error doesn't cover it.", "The gradients are those of the magnetic state, whose order, uneven filling of the orbitals or slight distortion can give a site a gradient or an asymmetry that the structure's symmetry forbids. Where it makes a site's atoms differ, the largest is given. An NQR line leaves out the hyperfine field of that order, which would split it.", "The remaining notes are on the crystal's structure and ground state.", "r²SCAN puts the magnetic metals Cr, Fe and Co too low in energy beside many of their compounds, so one that has been made can seem unstable, most of all where that element is among its competing phases.", "r²SCAN can give a metal moments that are too large, or that the real one lacks, and can choose the wrong order."], "caution": "Some of these results are doubtful; see the notes after them.", "values": {"sites": {"W1": {"Vzz_1e21_V_per_m2": -6.45, "asymmetry": 0.91}, "W2": {"Vzz_1e21_V_per_m2": 4.8, "asymmetry": 0.98}, "Cr1": {"Vzz_1e21_V_per_m2": -2.96, "asymmetry": 0.67, "isotope": "53Cr", "quadrupole_coupling_size_MHz": 10.8, "highest_NQR_line_MHz": 5.76}, "Cr2": {"Vzz_1e21_V_per_m2": 1.19, "asymmetry": 0.7, "isotope": "53Cr", "quadrupole_coupling_size_MHz": 4.31, "highest_NQR_line_MHz": 2.32}, "B1": {"Vzz_1e21_V_per_m2": 0.27, "asymmetry": 0.49, "Vzz_axis": "along c (towards a neighbouring B)", "isotope": "11B", "quadrupole_coupling_size_MHz": 0.267, "highest_NQR_line_MHz": 0.139}, "B2": {"Vzz_1e21_V_per_m2": 0.41, "asymmetry": 0.47, "Vzz_axis": "along c (towards a neighbouring B)", "isotope": "11B", "quadrupole_coupling_size_MHz": 0.407, "highest_NQR_line_MHz": 0.211}, "B3": {"Vzz_1e21_V_per_m2": 0.23, "asymmetry": 0.16, "Vzz_axis": "at 37° to its shortest bond (to B)", "isotope": "11B", "quadrupole_coupling_size_MHz": 0.223, "highest_NQR_line_MHz": 0.112}}}, "structure": {"cell": {"a": 3.117, "b": 8.132, "c": 8.082}, "sites": [["W", "2a", 0, 0, 0], ["W", "4d", 0, 0.1774, 0.3268], ["Cr", "2a", 0, 0, 0.65], ["Cr", "4e", 0.5, 0.2486, 0.5758], ["B", "2b", 0.5, 0, 0.2107], ["B", "2b", 0.5, 0, 0.4482], ["B", "4e", 0.5, 0.112, 0.8183]], "relaxed_in": "r²SCAN", "starting_structure": "a calculated one from the Alexandria database"}, "ground_state": {"method": "r²SCAN", "program": "dft", "energy_above_hull_meV_per_atom": 17, "magnetic_order": "antiferromagnetic"}, "notes_on_the_results": {"notes": ["By Löwdin's projections, B1's p orbital along the axis of Vzz holds 0.87 electrons, and the two across it 0.95 each on average; B2's p orbital along the axis of Vzz holds 0.84 electrons, and the two across it 0.95 each on average; B3's p orbital along the axis of Vzz holds 0.89 electrons, and the two across it 0.93 each on average. These counts move charge from anions to cations, so they compare only between sites with like neighbours, and to about 0.03 electron. In our tests an imbalance of under 0.2 electron followed the gradient poorly.", "At W1, W2, Cr1 and Cr2, a coarser mesh of k-points may change the gradient by up to a quarter, or by 0.04 × 10²¹ V/m² where it is small.", "Where the asymmetry is near 1, Vzz's sign and axis say little."]}, "run_times": {"this_property": ["r²SCAN single point with electric field gradients, 2 runs (20 atoms, spin-polarised): 1.7 min (450 k-points) and 3.2 min (936 k-points) on 16 vCPUs (AMD EPYC).", "r²SCAN single point (20 atoms, 432 k-points, spin-polarised): 2.4 min on 16 vCPUs (AMD EPYC).", "Together these used 1.9 vCPU-hours."]}}